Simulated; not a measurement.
{"formula": "BaBi2O6", "space_group": "P-31m", "property": "point defect", "of": {"defect": "Yb on Bi's site"}, "method": {"name": "r²SCAN supercell at one k-point, searched from several starting structures in PBEsol, corrected for its size, and set against HSE06's band edges", "program": "VASP 6.6.1, with our DFT code for the band edges and the permittivity, and pydefect 0.10.1 for the correction", "known_error": "Levels of a 4f shell weren't checked against measurement, but in r²SCAN Eu's lay 1.1 and 2.9 eV nearer the valence band, in two crystals, than an empirical model of spectra puts them; formation energies were 0.5 eV off for Schottky and Frenkel pairs, nearly all in halides, and a like calculation of neutral oxygen vacancies was 0.8 eV off."}, "notes": ["Charges from +3 to −3 were calculated, in a supercell of 54 atoms whose images lie 9.7 Å apart. There, at one mean-value k-point, away from Γ, VASP relaxed 27 defect structures with PBEsol, and then, with r²SCAN, the best at each charge that the defect held. A relaxation stops, often at its first step in the second functional, once it is predicted to gain under 4 meV more in the first or 8 meV in the second, and that gain is counted. One that runs out of steps may have up to 50 meV left. The size correction (after Kumagai and Oba) uses a static permittivity of 8.3 to 13.0 by axis.", "Each charge's spin was chosen at a k-point that splits degenerate levels, and in PBEsol unless another came close there, so a higher one may be the true one. Only the nearest neighbours are listed, so longer bonds may be left out.", "The remaining notes are on the crystal's structure and ground state.", "The gap in r²SCAN is typically 20 to 30% too narrow, by our tests."], "caution": "Some of these results are doubtful; see the notes after them.", "values": {"stable_charges": null, "transition_levels": null, "formation_energy_with_fermi_level_at_valence_band_top_eV": null, "formation_energy_with_fermi_level_in_mid_gap_eV": null}, "structure": {"cell": {"a": 5.606, "c": 5.779}, "sites": [["Ba", "1a", 0, 0, 0], ["Bi", "2d", "1/3", "2/3", 0.5], ["O", "6k", 0.3805, 0, 0.295]], "relaxed_in": "r²SCAN", "starting_structure": "a calculated one, made by putting other elements into a structure from the Materials Project or the Crystallography Open Database and relaxing it with the learned potential PET-OMat"}, "ground_state": {"method": "r²SCAN", "program": "our DFT code", "energy_above_hull_meV_per_atom": 0, "magnetic_order": "none"}, "notes_on_the_results": {"notes": ["The band edges are HSE06's, by our DFT code, 2.8 eV apart. Aligned by the mean electrostatic potential, HSE06's valence-band top lies 0.74 eV below r²SCAN's, and its conduction-band bottom 0.20 eV above r²SCAN's, whose gap is 1.87 eV with the supercell's settings. These values leave out spin–orbit coupling, which widens the ground state's gap by 0.03 eV. Unless it is said below, a deep level stays put while those edges move, so its depth changes by that edge's shift.", "The defect's levels aren't settled, since at a charge of +3, −1 and −3 a run didn't finish or didn't settle.", "The study goes on without counting those runs of the defect, so none of the numbers below is settled. That leaves no calculated state at a charge of +3 and −3, though one there may be stable. It may lie far lower, so any formation energy below may be far too high, and any charge beyond those that were calculated is a guess. As the Fermi level rises through the gap, the defect's charge goes from +2 to +1, then 0, then −1, then −2. (+2/+1) lies 0.65 eV above the valence-band top and 2.17 eV below the conduction-band bottom. (+1/0) lies 0.76 eV above the valence-band top and 2.06 eV below the conduction-band bottom. (0/−1) lies 1.40 eV above the valence-band top and 1.42 eV below the conduction-band bottom. (−1/−2) lies 2.48 eV above the valence-band top and 0.33 eV below the conduction-band bottom.", "At a charge of −2, with one unpaired electron and 94% of the atoms' spin on one Yb, it has 6 O at 2.22 Å, where Bi had 6 O at 2.11 Å. At a charge of −1, with two unpaired electrons and 56% of the atoms' spin on one Yb, it has 6 O at 2.17 Å, where Bi had 6 O at 2.11 Å. At a charge of 0, with three unpaired electrons and 38% of the atoms' spin on one Yb, it has 6 O at 2.15 Å, where Bi had 6 O at 2.11 Å. At a charge of +1, with four unpaired electrons and 49% of the atoms' spin on one Yb and two O, it has 6 O at 2.14 Å, where Bi had 6 O at 2.11 Å. At a charge of +2, with one unpaired electron and 39% of the atoms' spin on one Yb, it has 6 O at 2.08 to 2.26 Å, where Bi had 6 O at 2.11 Å, and lies 0.4 Å off the site, and one Bi atom has moved 0.7 Å away from the defect's site, and two O have formed a bond of 1.37 Å.", "Formation energy, not settled: 3.25 eV with the Fermi level in mid-gap (1.86 eV at the valence-band top and 1.51 eV at the conduction-band bottom), with chemical potentials, counted from the elements at 0 K, of −8.77 eV for Yb and −3.02 eV for Bi, in equilibrium with solid Ba₂Bi₂O₇ (structure by analogy), solid Bi₄O₇ from the Materials Project and solid Ba₂YbBiO₆ from the Materials Project. By these energies the crystal can't form from O₂ at 1000 K and 1 bar (−1.10 eV for O), so the growth that needs the least of that gas is taken, whether or not it is the best.", "At a charge of 0 the defect can capture an electron from the conduction-band bottom, which frees 1.42 eV. Its luminescence isn't settled, since its levels aren't, so these numbers are only for information. The atoms then move, by 2.2 amu^½ Å in mass-weighted distance, and give 0.60 eV to phonons, so the emission peaks at 0.82 eV. Of that relaxation, 0.33 eV is the correction for the cell's size, mostly for the ions' polarisation beyond it. The motion and its forces are only those within the cell. By the forces that set off that motion, the phonons' mean energy is 45 meV, and so the Huang–Rhys factor is 13. That makes the band 0.39 eV wide at half its height in the cold, and 0.46 eV at 300 K. The two states' parabolas cross 0.28 eV up, which is the classical barrier to capture without light. Any error in HSE06's gap passes into these energies.", "At a charge of −1 and −3 at least one starting structure didn't settle, or rearranged the whole cell, and is left out. Where Yb has a partly filled d or f shell, its levels are less sure, since r²SCAN misplaces such a shell. The spin isn't settled, since with two unpaired electrons the charge of +1 lies only about 0.07 eV higher than with four. Spin–orbit coupling is left out, though it is strong in the f shell of Yb.", "The remaining notes are on the crystal's structure and ground state.", "Learned potentials relaxed some other structures of this formula and put them higher, and DFT didn't calculate them, so one may still be lower."]}, "run_times": {"this_property": ["Our DFT code, HSE06 single point with band energies (9 atoms, 4×4×4 k-mesh, bands at 2 k-points): 25 s on 16 vCPUs (AMD EPYC).", "Our DFT code, r²SCAN single point with band energies (9 atoms, 5×5×5 k-mesh, bands at 4 k-points): 10 s on 4 vCPUs (AMD EPYC).", "Our DFT code, r²SCAN DFPT Γ-point phonons, permittivity and Born charges with their ground state (9 atoms, 5×5×5 k-mesh, further k-points of its own for the field's response): 27 s on 16 vCPUs (AMD EPYC).", "pydefect, finite-size charge corrections, 29 runs: 2 to 3 s each on 4 vCPUs, summing to 70 s.", "Its runs, timed or not, include those on the perfect crystal, and any on an element, but not those behind its hull of competing phases."]}}